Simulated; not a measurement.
{"formula": "Y3IrI3", "space_group": "P2_1/m", "property": "orbital make-up of the electronic states", "method": {"name": "r²SCAN+rVV10, with Löwdin's projections of the states", "program": "our DFT code", "known_error": "In our tests on 61 crystals, our DFT code and VASP agreed within 0.05 eV on a centre and 1 point on a share nine times in ten, but another choice of orbitals often changes a share by 10 to 60% of itself, and typically moves a centre by 0.1 eV, or by 0.3 for an early metal's d and 0.7 for a metal's p."}, "notes": ["Our DFT code projects the states on free atoms' orbitals, made orthogonal by Löwdin's method, and our own script averages over energy, so counts and shares are approximate.", "A shell's centre is the mean energy of the middle 80% of its filled states, over all its element's atoms, and its marks are the means around their 10% and 90% points. Its count includes its share of the bonds, so a formally empty shell has one too.", "Energies are from the Fermi level, and states are counted down to −12 eV, or −17 for Y 4d and I 5p. A shell may have gaps between its marks, so its centre is a mean and needn't be a level. Weight in a distant band can pull a mark far out, and the centre too.", "Densities of states are of both spins, and are converged to about 5%, except beside narrow peaks and in dips. Those at the Fermi level are averaged over about 0.1 eV, so beside a steep edge they take in its tail.", "The rest of the states lies in shells that aren't named, such as most elements' outer s, or in no orbital, as between the atoms. Most metals' empty p shells aren't projected on, so their neighbours' counts and shares take in part of that weight.", "The d shell of Y is wide enough to take in part of the neighbours' states, so its weight in the filled states and at the Fermi level can be too high.", "These states are calculated without spin–orbit coupling, which would split I 5p and Ir 5d."], "structure": {"cell": {"a": 8.707, "b": 4.235, "c": 12.113, "beta": 94.55}, "sites": [["Y", "2e", 0.1012, 0.25, 0.3213], ["Y", "2e", 0.1414, 0.25, 0.87], ["Y", "2e", 0.7434, 0.25, 0.8972], ["Ir", "2e", 0.0516, 0.25, 0.0948], ["I", "2e", 0.1464, 0.25, 0.6056], ["I", "2e", 0.5711, 0.25, 0.1358], ["I", "2e", 0.64, 0.25, 0.6315]], "relaxed_in": "r²SCAN+rVV10", "starting_structure": "a calculated one from the Materials Project"}, "values": {"filled_shells": {"Y 4d": {"electrons_per_atom": 2.0, "centre_eV": -2.97, "lower_mark_eV": -7.0, "upper_mark_eV": -0.4}, "Ir 5d": {"electrons_per_atom": 7.9, "centre_eV": -2.94, "lower_mark_eV": -3.9, "upper_mark_eV": -2.3}, "I 5p": {"electrons_per_atom": 5.3, "centre_eV": -4.86, "lower_mark_eV": -6.0, "upper_mark_eV": -3.7}}, "states_at_the_fermi_level_per_eV_per_atom": 0.4, "mean_states_per_eV_per_atom_in_ranges_from_the_fermi_level": {"−1.5 to 0 eV": 0.28, "−0.3 to 0 eV": 0.29, "0 to 0.3 eV": 0.46, "0 to 1.5 eV": 0.58}, "shares_at_the_fermi_level_percent": {"Y 4d": 72, "Ir 5d": 5, "I 5p": 4, "the rest": 18}, "states_at_the_fermi_level_per_eV_per_atom_of_its_element": {"Y 4d": 0.67, "Ir 5d": 0.13, "I 5p": 0.041}}, "ground_state": {"method": "r²SCAN+rVV10", "program": "our DFT code", "energy_above_hull_meV_per_atom": 0, "magnetic_order": "none"}, "notes_on_the_results": {"notes": ["Within 1.5 eV of the Fermi level the density of states, per eV and atom and averaged over about 0.1 eV, is highest (1.21) at +1.30 eV. Within 1.5 eV of the Fermi level it is lowest (0.029) at the lower end of that range.", "The remaining notes are on the crystal's structure and ground state.", "An estimate puts this formula's other structure higher. It rests on a stored DFT result in our DFT code's r²SCAN, shifted by a fit to the scale of our DFT code's r²SCAN+rVV10. Only the shift depends on a structure that a learned potential relaxed."]}, "run_times": {"this_property": ["Our DFT code, r²SCAN+rVV10 single point with density of states (14 atoms, 108 k-points, 768-point k-mesh for the density of states): 83 s on 16 vCPUs (AMD EPYC)."]}}